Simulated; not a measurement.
{"material": "Ba₀.₅Ca₀.₅ZrO₃/SrHfO₃ on KTaO₃(001)", "family": "junctions of perovskite oxides", "design": {"substrate": "KTaO3", "face": "001", "first": "Ba0.5Ca0.5ZrO3", "second": "SrHfO3"}, "junction": "Ba₀.₅Ca₀.₅ZrO₃/SrHfO₃ on KTaO₃(001)", "structure": "perovskite", "substrate": "KTaO₃", "face": "(001)", "method": {"program": "dft", "version": "0.2.0 for most permittivities and relaxations of superlattices", "settings": "PAW at 520 eV. Each layer is relaxed in r²SCAN as a strained bulk crystal. Its band edges are those of a dielectric-dependent hybrid, which is PBE0 with its share of exact exchange set once to the inverse of the layer's electronic permittivity in r²SCAN. r²SCAN adds the shifts from a finer k-mesh and from spin–orbit coupling. The potentials at the atoms of an r²SCAN superlattice line up the two layers, whose middles are held while the interfaces relax, and the barriers are the mean of its two interfaces'."}, "check_against_measurements": {"summary": "The barrier for holes was compared with five measured junctions (Schafranek et al., 2011; Treske et al., 2015; Baniecki et al., 2017; Kim et al., 2019; Hoffmann et al., 2026), which are too few for a verdict. Two of the five are photoemission values that their authors think 0.3 and 0.4 eV too small, and two more junctions were left out since laboratories disagree. Its mean error was 0.58 eV in a value, more than the measured values' mean size of 0.34 eV, and 0.43 eV in a change between two junctions, which beats predicting no change (0.73 eV) only through one of the five. Two barriers calculated as 1.1 eV were measured as 0.16 and 0.30 eV, and one calculated as −0.54 eV as 0.15 eV. HSE06, which hadn't been chosen beforehand, did better on the same five, with 0.37 eV in a value and 0.16 eV in a change. The barrier for electrons did worse than predicting no change, with a mean error of 1.2 eV on six junctions, whose values were derived from valence offsets and gaps, or from tunnelling fits that their authors call underestimates (Kim et al., 2017 and 2019; Cho et al., 2021). Alloys and the gaps are unchecked.", "properties": {"barrier for holes": {"bar": "missed, with too few cases, an error in a change of 0.43 eV, against a bar of 0.35 and 0.73 for predicting no change, and an error in a value of 0.58 eV, against a bar of 0.17", "least_change_taken_as_resolved": "0.75 eV"}}, "failed": {"barrier for electrons": "an error in a change of 0.83 eV, against a bar of 0.13 and 0.27 for predicting no change"}}, "warnings": "An alloy is one small ordered cell, the interfaces are undoped, and the atoms don't vibrate. Whether a layer could be grown, or would relax its strain, separate or take another structure, is untested. Each bulk layer keeps a centre of inversion, so a ferroelectric is calculated unpolarised. The superlattice's free planes can polarise. In five junctions with a titanate, barring their moves in the plane changed the r²SCAN line-up by up to 0.05 eV. Relaxed in the DFT code's r²SCAN, eleven alloys' lattice constants lay from 0.1% below to 0.8% above the interpolated ones, so an alloy's strains can be out by that much. Two B cations in equal amounts are in rock-salt order, whose gap may be far from a random alloy's. The layers share an AO plane at one interface and a BO₂ plane at the other, and the barriers are the mean of the two. Those planes leave no charge even where the cations' valences differ, so any electron gas is left out.", "definitions": "The barrier for electrons is the second layer's conduction edge less the first's, and that for holes is the first's valence edge less the second's. Of the four methods, the last is the result, and the only one that the check against measurements speaks of. The substrate only sets the lattice in the plane. Strain is positive under tension, against a lattice that in an alloy is interpolated linearly between calculated ones.", "barriers_from_the_first_layer_into_the_second_eV": {"r²SCAN": {"electrons": 0.851, "holes": -0.114}, "HSE06": {"electrons": 0.901, "holes": -0.094}, "dielectric-dependent hybrid": {"electrons": 0.959, "holes": 0.007}, "that hybrid with spin–orbit coupling": {"electrons": 0.872, "holes": -0.03}}, "calculated_alignment": "between straddling and staggered, as one barrier is under 0.1 eV", "layers": [{"material": "Ba₀.₅Ca₀.₅ZrO₃", "is_an_ordered_model_of_an_alloy": true, "strains_along_the_cell_vectors_in_the_plane_percent": [-2.86, -2.86], "principal_strains_in_the_plane_percent": [-2.86, -2.86], "strain_along_the_growth_percent": 3.11, "mean_bonds_A": {"Zr–O": 2.093}, "mean_B_O_B_angles_degrees": {"in the plane": 151.5, "across the plane": 158.5}, "electronic_permittivity_r2scan": 4.41, "share_of_exact_exchange": 0.227, "orbitals_of_the_edges_r2scan": {"valence": {"O 2p": 0.974, "Zr 4p": 0.005, "Ba 5p": 0.021}, "conduction": {"O 2p": 0.038, "Zr 4d": 0.961}}, "gap_eV": {"r²SCAN": 3.948, "HSE06": 4.958, "dielectric-dependent hybrid": 5.49, "that hybrid with spin–orbit coupling": 5.471}, "structure_before_relaxing_A": {"symbols": ["O", "O", "O", "O", "O", "O", "O", "O", "O", "O", "O", "O", "Zr", "Zr", "Zr", "Zr", "Ba", "Ca", "Ba", "Ca"], "cell": [[5.643, 0.0, 0.0], [0.0, 5.643, 0.0], [0.0, 0.0, 8.359155]], "positions": [[1.269675, 1.551825, -0.208983], [4.091175, 1.269675, 0.208983], [1.551825, 4.373325, -0.208983], [4.373325, 4.091175, 0.208983], [0.282144, 0.0, 2.089789], [2.539356, 2.8215, 2.089789], [1.269675, 1.551825, 4.38856], [4.091175, 1.269675, 3.970594], [1.551825, 4.373325, 4.38856], [4.373325, 4.091175, 3.970594], [-0.282144, 0.0, 6.269366], [3.103644, 2.8215, 6.269366], [0.0, 0.0, 0.0], [2.8215, 2.8215, 0.0], [0.0, 0.0, 4.179577], [2.8215, 2.8215, 4.179577], [2.8215, 0.0, 2.089789], [0.0, 2.8215, 2.089789], [2.8215, 0.0, 6.269366], [0.0, 2.8215, 6.269366]]}, "structure_after_relaxing_A": {"symbols": ["O", "O", "O", "O", "O", "O", "O", "O", "O", "O", "O", "O", "Zr", "Zr", "Zr", "Zr", "Ba", "Ca", "Ba", "Ca"], "cell": [[5.643, 0.0, 0.0], [0.0, 5.643, 0.0], [0.0, 0.0, 8.470159]], "positions": [[1.092196, 1.729308, 8.051436], [3.949056, 1.127557, 0.00017], [1.693944, 4.515443, 8.469989], [4.550804, 3.913692, 0.418723], [0.164803, 0.366191, 2.11754], [2.455109, 2.656924, 2.11754], [1.092196, 1.729308, 4.653803], [3.949056, 1.127557, 4.23491], [1.693944, 4.515443, 4.23525], [4.550804, 3.913692, 3.816357], [5.478197, -0.366191, 6.352619], [3.187891, 2.986076, 6.352619], [-0.0, 0.0, -0.0], [2.8215, 2.8215, -0.0], [-0.0, 0.0, 4.23508], [2.8215, 2.8215, 4.23508], [2.904233, -0.082826, 2.11754], [0.08546, 2.735861, 2.11754], [2.738767, 0.082826, 6.352619], [-0.08546, 2.907139, 6.352619]]}}, {"material": "SrHfO₃", "is_an_ordered_model_of_an_alloy": false, "strains_along_the_cell_vectors_in_the_plane_percent": [-2.37, -2.37], "principal_strains_in_the_plane_percent": [-2.37, -2.37], "strain_along_the_growth_percent": 2.41, "mean_bonds_A": {"Hf–O": 2.066}, "mean_B_O_B_angles_degrees": {"in the plane": 152.9, "across the plane": 178.4}, "electronic_permittivity_r2scan": 4.11, "share_of_exact_exchange": 0.244, "orbitals_of_the_edges_r2scan": {"valence": {"O 2p": 0.98, "Hf 5p": 0.008, "Hf 4f": 0.01}, "conduction": {"O 2p": 0.034, "Hf 5d": 0.964}}, "gap_eV": {"r²SCAN": 4.685, "HSE06": 5.765, "dielectric-dependent hybrid": 6.457, "that hybrid with spin–orbit coupling": 6.313}, "structure_before_relaxing_A": {"symbols": ["O", "O", "O", "O", "O", "O", "O", "O", "O", "O", "O", "O", "Hf", "Hf", "Hf", "Hf", "Sr", "Sr", "Sr", "Sr"], "cell": [[5.643, 0.0, 0.0], [0.0, 5.643, 0.0], [0.0, 0.0, 8.292497]], "positions": [[1.269675, 1.551825, -0.207316], [4.091175, 1.269675, 0.207316], [1.551825, 4.373325, -0.207316], [4.373325, 4.091175, 0.207316], [0.282145, 0.0, 2.073124], [2.539355, 2.8215, 2.073124], [1.551825, 1.269675, 4.353565], [4.373325, 1.551825, 3.938932], [1.269675, 4.091175, 4.353565], [4.091175, 4.373325, 3.938932], [-0.282145, 0.0, 6.219373], [3.103645, 2.8215, 6.219373], [0.0, 0.0, 0.0], [2.8215, 2.8215, 0.0], [0.0, 0.0, 4.146248], [2.8215, 2.8215, 4.146248], [2.8215, 0.0, 2.073124], [0.0, 2.8215, 2.073124], [2.8215, 0.0, 6.219373], [0.0, 2.8215, 6.219373]]}, "structure_after_relaxing_A": {"symbols": ["O", "O", "O", "O", "O", "O", "O", "O", "O", "O", "O", "O", "Hf", "Hf", "Hf", "Hf", "Sr", "Sr", "Sr", "Sr"], "cell": [[5.643, 0.0, 0.0], [0.0, 5.643, 0.0], [0.0, -0.003519, 8.371174]], "positions": [[1.07065, 1.747306, 8.35334], [3.89215, 1.070674, 0.017834], [1.75085, 4.568806, 8.35334], [4.57235, 3.892174, 0.017834], [0.028675, -0.00088, 2.092793], [2.792825, 2.82062, 2.092793], [1.75085, 1.068915, 4.203421], [4.57235, 1.749066, 4.167753], [1.07065, 3.890415, 4.203421], [3.89215, 4.570566, 4.167753], [5.614325, -0.00264, 6.27838], [2.850175, 2.81886, 6.27838], [-0.0, -0.0, -0.0], [2.8215, 2.8215, 0.0], [0.0, -0.00176, 4.185587], [2.8215, 2.81974, 4.185587], [2.813785, -0.00088, 2.092793], [0.007715, 2.82062, 2.092793], [2.829215, -0.00264, 6.27838], [-0.007715, 2.81886, 6.27838]]}}], "superlattice": {"thicknesses_A": {"Ba₀.₅Ca₀.₅ZrO₃": 23.3, "SrHfO₃": 27.2}, "atoms_held": [1, 3, 6, 8, 11, 14, 17, 20, 23, 26, 29, 31, 34, 36, 39, 42, 45, 48, 51, 53, 56, 59, 63, 66, 70, 73, 76, 79, 82, 85, 89, 92, 95, 98, 102, 105, 108, 111, 115, 118], "structure_before_relaxing_A": {"symbols": ["O", "O", "O", "O", "O", "O", "O", "O", "O", "O", "O", "O", "O", "O", "O", "O", "O", "O", "O", "O", "O", "O", "O", "O", "O", "O", "O", "O", "O", "O", "O", "O", "O", "Zr", "Zr", "Zr", "Zr", "Zr", "Zr", "Zr", "Zr", "Zr", "Zr", "Zr", "Ba", "Ba", "Ba", "Ca", "Ca", "Ca", "Ba", "Ba", "Ca", "Ca", "Ca", "O", "O", "O", "O", "O", "O", "O", "O", "O", "O", "O", "O", "O", "O", "O", "O", "O", "O", "O", "O", "O", "O", "O", "O", "O", "O", "O", "O", "O", "O", "O", "O", "O", "O", "O", "O", "O", "O", "O", "Hf", "Hf", "Hf", "Hf", "Hf", "Hf", "Hf", "Hf", "Hf", "Hf", "Hf", "Hf", "Hf", "Sr", "Sr", "Sr", "Sr", "Sr", "Sr", "Sr", "Sr", "Sr", "Sr", "Sr", "Sr", "Sr"], "cell": [[5.643, 0.0, 0.0], [0.0, 5.643, 0.0], [0.0, -0.011437, 50.499253]], "positions": [[1.092196, 1.717871, 50.08053], [1.092196, 1.729308, 8.051436], [1.092196, 1.729308, 16.521595], [3.949056, 1.127557, 8.470329], [3.949056, 1.127557, 16.940488], [1.693944, 4.504006, 50.499083], [1.693944, 4.515443, 8.469989], [1.693944, 4.515443, 16.940148], [4.550804, 3.913692, 8.888882], [4.550804, 3.913692, 17.359041], [0.164803, 0.366191, 2.11754], [0.164803, 0.366191, 10.587699], [0.164803, 0.366191, 19.057858], [2.455109, 2.656924, 2.11754], [2.455109, 2.656924, 10.587699], [2.455109, 2.656924, 19.057858], [1.092196, 1.729308, 4.653803], [1.092196, 1.729308, 13.123962], [1.092196, 1.729308, 21.594121], [3.949056, 1.127557, 4.23491], [3.949056, 1.127557, 12.705069], [3.949056, 1.127557, 21.175228], [1.693944, 4.515443, 4.23525], [1.693944, 4.515443, 12.705409], [1.693944, 4.515443, 21.175568], [4.550804, 3.913692, 3.816357], [4.550804, 3.913692, 12.286516], [4.550804, 3.913692, 20.756675], [5.478197, 5.276809, 6.352619], [5.478197, 5.276809, 14.822778], [3.187891, 2.986076, 6.352619], [3.187891, 2.986076, 14.822778], [3.187891, 2.986076, 23.292937], [-0.0, -0.0, -0.0], [-0.0, -0.0, 8.470159], [-0.0, -0.0, 16.940318], [2.8215, 2.8215, 8.470159], [2.8215, 2.8215, 16.940318], [-0.0, -0.0, 4.23508], [-0.0, -0.0, 12.705239], [-0.0, -0.0, 21.175398], [2.8215, 2.8215, 4.23508], [2.8215, 2.8215, 12.705239], [2.8215, 2.8215, 21.175398], [2.904233, 5.560174, 2.11754], [2.904233, 5.560174, 10.587699], [2.904233, 5.560174, 19.057858], [0.08546, 2.735861, 2.11754], [0.08546, 2.735861, 10.587699], [0.08546, 2.735861, 19.057858], [2.738767, 0.082826, 6.352619], [2.738767, 0.082826, 14.822778], [5.55754, 2.907139, 6.352619], [5.55754, 2.907139, 14.822778], [5.55754, 2.907139, 23.292937], [1.07065, 1.749946, 25.367897], [1.07065, 1.746427, 33.739071], [1.07065, 1.742908, 42.110245], [3.89215, 1.069795, 25.403565], [3.89215, 1.066276, 33.774739], [3.89215, 1.062757, 42.145913], [3.89215, 1.070674, 0.017834], [1.75085, 4.571446, 25.367897], [1.75085, 4.567927, 33.739071], [1.75085, 4.564408, 42.110245], [4.57235, 3.891295, 25.403565], [4.57235, 3.887776, 33.774739], [4.57235, 3.884257, 42.145913], [4.57235, 3.892174, 0.017834], [0.028675, -0.001759, 27.478524], [0.028675, -0.005278, 35.849698], [0.028675, -0.008797, 44.220872], [2.792825, 2.819741, 27.478524], [2.792825, 2.816222, 35.849698], [2.792825, 2.812703, 44.220872], [1.75085, 1.068036, 29.589152], [1.75085, 1.064517, 37.960326], [1.75085, 1.060998, 46.3315], [4.57235, 1.748187, 29.553484], [4.57235, 1.744668, 37.924658], [4.57235, 1.741149, 46.295832], [1.07065, 3.889536, 29.589152], [1.07065, 3.886017, 37.960326], [1.07065, 3.882498, 46.3315], [3.89215, 4.569687, 29.553484], [3.89215, 4.566168, 37.924658], [3.89215, 4.562649, 46.295832], [5.614325, -0.0, 23.292937], [5.614325, -0.003519, 31.664111], [5.614325, -0.007038, 40.035285], [5.614325, -0.010557, 48.406459], [2.850175, 2.817981, 31.664111], [2.850175, 2.814462, 40.035285], [2.850175, 2.810943, 48.406459], [-0.0, -0.000879, 25.385731], [-0.0, -0.004398, 33.756905], [-0.0, -0.007917, 42.128079], [2.8215, 2.820621, 25.385731], [2.8215, 2.817102, 33.756905], [2.8215, 2.813583, 42.128079], [2.8215, 2.8215, 0.0], [-0.0, -0.002639, 29.571318], [-0.0, -0.006158, 37.942492], [-0.0, -0.009677, 46.313666], [2.8215, 2.818861, 29.571318], [2.8215, 2.815342, 37.942492], [2.8215, 2.811823, 46.313666], [2.813785, -0.001759, 27.478524], [2.813785, -0.005278, 35.849698], [2.813785, -0.008797, 44.220872], [0.007715, 2.819741, 27.478524], [0.007715, 2.816222, 35.849698], [0.007715, 2.812703, 44.220872], [2.829215, -0.0, 23.292937], [2.829215, -0.003519, 31.664111], [2.829215, -0.007038, 40.035285], [2.829215, -0.010557, 48.406459], [5.635285, 2.817981, 31.664111], [5.635285, 2.814462, 40.035285], [5.635285, 2.810943, 48.406459]]}, "structure_after_relaxing_A": {"symbols": ["O", "O", "O", "O", "O", "O", "O", "O", "O", "O", "O", "O", "O", "O", "O", "O", "O", "O", "O", "O", "O", "O", "O", "O", "O", "O", "O", "O", "O", "O", "O", "O", "O", "Zr", "Zr", "Zr", "Zr", "Zr", "Zr", "Zr", "Zr", "Zr", "Zr", "Zr", "Ba", "Ba", "Ba", "Ca", "Ca", "Ca", "Ba", "Ba", "Ca", "Ca", "Ca", "O", "O", "O", "O", "O", "O", "O", "O", "O", "O", "O", "O", "O", "O", "O", "O", "O", "O", "O", "O", "O", "O", "O", "O", "O", "O", "O", "O", "O", "O", "O", "O", "O", "O", "O", "O", "O", "O", "O", "Hf", "Hf", "Hf", "Hf", "Hf", "Hf", "Hf", "Hf", "Hf", "Hf", "Hf", "Hf", "Hf", "Sr", "Sr", "Sr", "Sr", "Sr", "Sr", "Sr", "Sr", "Sr", "Sr", "Sr", "Sr", "Sr"], "cell": [[5.643, 0.0, 0.0], [0.0, 5.643, 0.0], [0.0, -0.011437, 50.499253]], "positions": [[1.114666, 1.70547, 50.316166], [1.092196, 1.729308, 8.051436], [1.083768, 1.737376, 16.534041], [3.949056, 1.127557, 8.470329], [3.940056, 1.125661, 16.965498], [1.730796, 4.5138, 50.375215], [1.693944, 4.515443, 8.469989], [1.695784, 4.524347, 16.963647], [4.550804, 3.913692, 8.888882], [4.548207, 3.91587, 17.359662], [0.135941, 0.329138, 2.12309], [0.164803, 0.366191, 10.587699], [0.151701, 0.365864, 19.080598], [2.498718, 2.688538, 2.108838], [2.455109, 2.656924, 10.587699], [2.455111, 2.671895, 19.080931], [1.092119, 1.730896, 4.627205], [1.092196, 1.729308, 13.123962], [1.094976, 1.72761, 21.608945], [3.941965, 1.11032, 4.218567], [3.949056, 1.127557, 12.705069], [3.914708, 1.090212, 21.307259], [1.710608, 4.52094, 4.21691], [1.693944, 4.515443, 12.705409], [1.737552, 4.556432, 21.303564], [4.573162, 3.891819, 3.83377], [4.550804, 3.913692, 12.286516], [4.58186, 3.884255, 20.761952], [5.483338, 5.276278, 6.352028], [5.478197, 5.276809, 14.822778], [3.188145, 2.981503, 6.349693], [3.187891, 2.986076, 14.822778], [3.167108, 3.014102, 23.292844], [0.018392, -0.01099, 0.006038], [0.0, 0.0, 8.470159], [-0.003685, 0.001861, 16.953384], [2.8215, 2.8215, 8.470159], [2.81916, 2.824979, 16.953398], [-0.000324, -0.012119, 4.234609], [0.0, 0.0, 12.705239], [-0.000299, -0.003767, 21.213797], [2.835031, 2.822284, 4.23075], [2.8215, 2.8215, 12.705239], [2.817511, 2.819624, 21.215664], [2.90323, 5.561776, 2.080825], [2.904233, 5.560174, 10.587699], [2.903821, 5.559951, 19.106614], [0.119144, 2.703844, 2.115686], [0.08546, 2.735861, 10.587699], [0.08609, 2.731328, 19.047835], [2.738477, 0.082973, 6.347648], [2.738767, 0.082826, 14.822778], [5.560431, 2.904499, 6.342114], [5.55754, 2.907139, 14.822778], [5.537868, 2.916381, 23.301098], [1.098551, 1.722424, 24.983666], [1.07065, 1.746427, 33.739071], [1.063969, 1.749681, 42.078707], [3.911383, 1.090423, 25.398286], [3.89215, 1.066276, 33.774739], [3.892365, 1.064677, 42.138822], [3.930248, 1.099803, -0.122514], [1.735002, 4.557395, 25.400474], [1.75085, 4.567927, 33.739071], [1.747733, 4.563082, 42.112069], [4.552468, 3.911064, 25.610426], [4.57235, 3.887776, 33.774739], [4.561509, 3.894999, 42.184647], [4.573778, 3.879103, 0.390404], [0.147187, 0.156354, 27.452953], [0.028675, -0.005278, 35.849698], [0.094344, 0.050879, 44.221419], [2.65884, 2.675093, 27.452306], [2.792825, 2.816222, 35.849698], [2.748738, 2.733436, 44.223796], [1.767513, 1.050875, 29.682074], [1.75085, 1.064517, 37.960326], [1.713836, 1.097881, 46.45276], [4.572325, 1.734756, 29.552682], [4.57235, 1.744668, 37.924658], [4.560858, 1.731027, 46.310415], [1.085576, 3.890672, 29.566621], [1.07065, 3.886017, 37.960326], [1.079641, 3.89197, 46.321697], [3.932537, 4.528932, 29.42313], [3.89215, 4.566168, 37.924658], [3.888087, 4.565999, 46.158903], [5.455942, -0.349694, 23.29262], [5.570818, -0.038423, 31.653141], [5.614325, -0.007038, 40.035285], [5.494626, -0.177282, 48.399099], [2.873928, 2.869127, 31.653088], [2.850175, 2.814462, 40.035285], [2.992713, 2.954195, 48.410327], [-0.016322, -0.007672, 25.350992], [0.0, -0.004398, 33.756905], [0.000281, -0.001536, 42.129205], [2.823905, 2.836549, 25.351739], [2.8215, 2.817102, 33.756905], [2.815333, 2.812337, 42.130574], [2.833608, 2.803843, 0.006238], [0.019453, -0.001263, 29.550324], [0.0, -0.006158, 37.942492], [-0.011248, -0.017315, 46.313994], [2.821159, 2.798515, 29.551184], [2.8215, 2.815342, 37.942492], [2.828208, 2.823652, 46.318831], [2.817867, 0.00237, 27.456938], [2.813785, -0.005278, 35.849698], [2.78536, 0.023127, 44.207893], [0.02809, 2.79049, 27.485965], [0.007715, 2.816222, 35.849698], [0.006474, 2.806788, 44.227199], [2.743066, 0.074367, 23.324702], [2.861469, -0.038372, 31.660292], [2.829215, -0.007038, 40.035285], [2.839218, -0.027557, 48.374152], [5.642127, 2.818045, 31.653887], [5.635285, 2.814462, 40.035285], [5.631948, 2.820342, 48.399496]]}}, "run_times": ["r²SCAN relaxation of a strained layer in the DFT code, 4 runs (20 atoms): 27 to 87 s each on 16 vCPUs (AMD EPYC).", "r²SCAN bands and permittivity of a strained layer in the DFT code, 2 runs (20 atoms): 143 to 167 s each on 16 vCPUs (AMD EPYC, Intel Xeon).", "r²SCAN, HSE06, dielectric-dependent hybrid and spin–orbit levels of a strained layer in the DFT code, 2 runs (20 atoms): 208 to 274 s each on 16 vCPUs (AMD EPYC, Intel Xeon).", "r²SCAN relaxation of the superlattice (120 atoms): 186 s on 16 vCPUs (AMD EPYC)."]}